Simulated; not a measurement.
{"formula": "ScNiRhGe3", "space_group": "I4/mmm", "property": "orbital make-up of the electronic states", "method": {"name": "r²SCAN, with Löwdin's projections of the states", "program": "our DFT code", "known_error": "In our tests on 61 crystals, our DFT code and VASP agreed within 0.05 eV on a centre and 1 point on a share nine times in ten, but another choice of orbitals often changes a share by 10 to 60% of itself, and typically moves a centre by 0.1 eV, or by 0.3 for an early metal's d and 0.7 for a metal's p."}, "notes": ["Our DFT code projects the states on free atoms' orbitals, made orthogonal by Löwdin's method, and our own script averages over energy, so counts and shares are approximate.", "A shell's centre is the mean energy of the middle 80% of its filled states, over all its element's atoms, and its marks are the means around their 10% and 90% points. Its count includes its share of the bonds, so a formally empty shell has one too.", "Energies are from the Fermi level, and states are counted down to −12 eV, or −17 for Sc 3d, Ge 4s and Ge 4p. A shell may have gaps between its marks, so its centre is a mean and needn't be a level. Weight in a distant band can pull a mark far out, and the centre too.", "Densities of states are of both spins, and are converged to about 5%, except beside narrow peaks and in dips. Those at the Fermi level are averaged over about 0.1 eV, so beside a steep edge they take in its tail.", "The rest of the states lies in shells that aren't named, such as most elements' outer s, or in no orbital, as between the atoms. Most metals' empty p shells aren't projected on, so their neighbours' counts and shares take in part of that weight.", "The d shell of Sc is wide enough to take in part of the neighbours' states, so its weight in the filled states and at the Fermi level can be too high."], "structure": {"cell": {"a": 4.022, "c": 24.012}, "sites": [["Sc", "4e", 0, 0, 0.1488], ["Ni", "4e", 0, 0, 0.4019], ["Rh", "4d", 0, 0.5, 0.25], ["Ge", "4e", 0, 0, 0.3078], ["Ge", "8g", 0, 0.5, 0.0518]], "relaxed_in": "r²SCAN", "starting_structure": "a calculated one, made by putting other elements into a structure from the Materials Project or the Crystallography Open Database and relaxing it with the learned potential PET-OMat"}, "values": {"filled_shells": {"Sc 3d": {"electrons_per_atom": 1.8, "centre_eV": -2.18, "lower_mark_eV": -6.7, "upper_mark_eV": -0.3}, "Ni 3d": {"electrons_per_atom": 8.9, "centre_eV": -2.72, "lower_mark_eV": -4.3, "upper_mark_eV": -1.4}, "Rh 4d": {"electrons_per_atom": 8.4, "centre_eV": -2.98, "lower_mark_eV": -5.1, "upper_mark_eV": -1.3}, "Ge 4s": {"electrons_per_atom": 1.4, "centre_eV": -9.24, "lower_mark_eV": -11.7, "upper_mark_eV": -4.2}, "Ge 4p": {"electrons_per_atom": 2.9, "centre_eV": -3.84, "lower_mark_eV": -7.9, "upper_mark_eV": -1.0}}, "states_at_the_fermi_level_per_eV_per_atom": 0.37, "mean_states_per_eV_per_atom_in_ranges_from_the_fermi_level": {"−1.5 to 0 eV": 0.51, "−0.3 to 0 eV": 0.35, "0 to 0.3 eV": 0.43, "0 to 1.5 eV": 0.43}, "shares_at_the_fermi_level_percent": {"Sc 3d": 35, "Ge 4p": 28, "Rh 4d": 15, "Ni 3d": 12, "Ge 4s": 5, "the rest": 6}, "states_at_the_fermi_level_per_eV_per_atom_of_its_element": {"Sc 3d": 0.79, "Ni 3d": 0.26, "Rh 4d": 0.33, "Ge 4s": 0.036, "Ge 4p": 0.21}}, "ground_state": {"method": "r²SCAN", "program": "our DFT code", "energy_above_hull_meV_per_atom": 33, "magnetic_order": "none"}, "notes_on_the_results": {"notes": ["Within 1.5 eV of the Fermi level the density of states, per eV and atom and averaged over about 0.1 eV, is highest (0.90) at the lower end of that range. Within 1.5 eV of the Fermi level it is lowest (0.28) at the upper end of that range."]}, "run_times": {"this_property": ["Our DFT code, r²SCAN single point with density of states (12 atoms, 9×9×9 k-mesh, 17×17×17 k-mesh for the density of states): 73 s on 16 vCPUs (Intel Xeon)."]}}